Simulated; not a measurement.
{"material": "MnZn₃ on ZnO(0001)", "family": "contacts to zinc oxide and gallium oxide", "design": {"semiconductor": "ZnO", "face": "(0001)", "contact": "MnZn3"}, "method": "Our DFT code. The contact is strained by up to 7% to fit the semiconductor's face, in up to eight orientations. For each, the learned potential PET-MAD searches where the two crystals end and how their outer atoms lie. Cells are ranked by its interface energy plus its energy for straining 1 nm of the contact. The lowest four, of those within 0.4 J/m² of the lowest, are relaxed in r²SCAN with PAW at 480 eV. Each alternates semiconductor and contact, with no vacuum and two interfaces, which are searched separately. Unless the face is polar, its barrier is the mean of the two. The electrostatic potential in the semiconductor's middle places the bulk's HSE06 band edges against r²SCAN's Fermi level, and the result is the mean over the cells. A cell's k-mesh is shifted to leave out the zone's centre and its other high-symmetry points, so that r²SCAN's narrow gap holds the Fermi level back less. VASP supplied the edges' small steps from the k-mesh to the true extrema, and the valence edge's rise by spin–orbit coupling.", "check_against_measurements": {"summary": "This method failed its comparison with measurements on such contacts. Against published electron barriers of 28 contacts on ZnO and β-Ga₂O₃, it was 0.57 eV off (root mean square), and 0.28 eV too low on average. The difference between two contacts was 0.75 eV off, which is worse than the 0.25 eV of predicting none, as it makes barriers vary with the metal far more than measured ones do. Compounds and interface energies are unchecked. That comparison came before the search was made to favour stoichiometric faces, and a rerun of most of its cases was still worse than predicting none. The calculated gaps of ZnO and β-Ga₂O₃ are only 2.50 and 4.19 eV, against a measured 3.35 (as quoted in Allen's thesis, University of Canterbury, 2008) and 4.88 (as quoted by Mock et al., Physical Review B 96, 245205, 2017), so hole barriers are probably too low. So these values are this method's, and aren't known to be a real contact's.", "properties": {}}, "no_result": "2 of its 2 cells gave no result, as their electrons didn't reach self-consistency, their distances or energies were impossible, or their runs were lost.", "run_times": ["structure search with the learned potential PET-MAD, 2 runs (75 to 143 atoms): 471 to 592 s each on 16 vCPUs (AMD EPYC)."]}